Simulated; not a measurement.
{"formula": "C12H8CuIN2", "space_group": "P-1", "property": "relaxed structure and formation energy", "method": {"name": "r²SCAN+rVV10", "program": "dft", "known_error": "On molecular and organic crystals with hydrogen in our tests, none with a Hubbard U, it put 14 formation energies 0.1 eV per atom below their measured enthalpies, and made volumes 5% too small, on average. Its competing phases and elements may have used any of our builds. Put on one zero, their energies agreed within 0.13 meV per atom in nine of ten, but about one magnetic run in fifty ended in another state."}, "notes": ["The values with spin–orbit coupling rest on a further run, with no atom moved. All the others leave it out.", "The hull is built from a list of measured and predicted phases of these elements, in the same method. Most of those were relaxed by a learned potential and then loosely by DFT, which in a few left the potential's cell as it was.", "In our tests the cohesive energies of 22 transition metals missed by 0.4 eV per atom on average, and a compound carries its elements' errors in proportion.", "The formation energy leaves out zero-point energy, which matters with so much hydrogen.", "The cohesive energy is relative to free atoms, and not to free molecules.", "An organic compound can lie far above the hull and still keep, since its bonds change only over high barriers.", "The groups are judged by their atoms' distances, and leave out bonds to metals.", "A label such as N1 counts that element's sites, in the structure's order.", "The formation energy is relative to N₂ molecules, H₂ molecules, fcc Cu, graphite and solid I₂.", "Our list of phases has no other structure of this formula, so none was compared.", "r²SCAN binds monovalent Cu in halides too weakly against divalent Cu and the metal, by 0.3 to 0.5 eV for each Cu atom in our tests against measurement. So it makes the real CuCl, CuBr and CuI unstable, and halides with less Cu too stable.", "r²SCAN+rVV10 puts Cu's and Ag's filled d levels too high, so such a compound's gap is typically 0.6 to 1.1 eV too narrow, and can close."], "structure": {"cell": {"a": 7.353, "b": 9.219, "c": 8.929, "alpha": 97.96, "beta": 101.93, "gamma": 110}, "sites": [["N", "2i", 0.076, 0.2375, 0.3018], ["N", "2i", 0.2729, 0.4486, 0.1549], ["H", "2i", 0.0343, 0.1631, 0.5026], ["H", "2i", 0.0719, 0.4238, 0.7101], ["H", "2i", 0.1978, 0.8451, 0.3098], ["H", "2i", 0.2797, 0.0725, 0.633], ["H", "2i", 0.3674, 0.6551, 0.8781], ["H", "2i", 0.3664, 0.0473, 0.1778], ["H", "2i", 0.4082, 0.128, 0.9263], ["H", "2i", 0.4907, 0.6614, 0.1649], ["Cu", "2i", 0.3456, 0.4273, 0.3839], ["C", "2i", -0.0043, 0.7904, 0.8564], ["C", "2i", 0.0304, 0.3066, 0.9021], ["C", "2i", 0.025, 0.8639, 0.6241], ["C", "2i", 0.1074, 0.3239, 0.0652], ["C", "2i", 0.1274, 0.4298, 0.8344], ["C", "2i", 0.1414, 0.8316, 0.1843], ["C", "2i", 0.1695, 0.9226, 0.9446], ["C", "2i", 0.2002, 0.9973, 0.7011], ["C", "2i", 0.2363, 0.9424, 0.1107], ["C", "2i", 0.2718, 0.0273, 0.8621], ["C", "2i", 0.2908, 0.5594, 0.9286], ["C", "2i", 0.3596, 0.5633, 0.0878], ["I", "2i", 0.3845, 0.6926, 0.5482]], "relaxed_in": "r²SCAN+rVV10", "before_relaxation": {"source": "a measured one from the Crystallography Open Database", "space_group": "P-1", "cell": {"a": 7.651, "b": 9.087, "c": 9.109, "alpha": 96.74, "beta": 104.05, "gamma": 109.21}, "sites": [["N", "2i", 0.0703, 0.2384, 0.2965], ["N", "2i", 0.2626, 0.445, 0.1467], ["H", "2i", 0.0227, 0.1595, 0.4771], ["H", "2i", 0.0709, 0.4147, 0.7241], ["H", "2i", 0.1958, 0.8518, 0.2917], ["H", "2i", 0.2625, 0.0574, 0.6478], ["H", "2i", 0.3444, 0.6286, 0.8741], ["H", "2i", 0.3466, 0.0311, 0.1689], ["H", "2i", 0.38, 0.1125, 0.9154], ["H", "2i", 0.4565, 0.6403, 0.1367], ["Cu", "2i", 0.3406, 0.429, 0.3796], ["C", "2i", 0.0011, 0.7907, 0.8603], ["C", "2i", 0.0236, 0.3028, 0.8984], ["C", "2i", 0.0259, 0.8599, 0.6302], ["C", "2i", 0.0986, 0.3212, 0.0601], ["C", "2i", 0.118, 0.4216, 0.8299], ["C", "2i", 0.1473, 0.8358, 0.1846], ["C", "2i", 0.1709, 0.9223, 0.9454], ["C", "2i", 0.1979, 0.9925, 0.7047], ["C", "2i", 0.238, 0.9423, 0.1113], ["C", "2i", 0.2683, 0.024, 0.863], ["C", "2i", 0.28, 0.5483, 0.9182], ["C", "2i", 0.3462, 0.5539, 0.0769], ["I", "2i", 0.3969, 0.6956, 0.5482]]}}, "values": {"formation_energy_eV_per_atom": -0.002, "energy_above_hull_meV_per_atom": 197, "cohesive_energy_eV_per_atom": 5.27, "band_gap_eV": 0.91, "gap_is_direct": false, "least_direct_gap_eV": 0.94, "density_g_per_cm3": 2.27, "volume_Å3_per_atom": 11.29, "magnetic_order": "none", "formation_energy_with_spin_orbit_eV_per_atom": -0.001, "band_gap_with_spin_orbit_eV": 0.9, "least_direct_gap_with_spin_orbit_eV": 0.93, "covalent_groups_of_non_metals_per_formula_unit": {"C12H8N2": 1}, "dimensions_of_bonding": 0, "is_polar": false, "nearest_neighbours_Å": {"H–C": 1.08, "N–C": 1.33, "C–C": 1.36, "N–Cu": 2.05, "Cu–I": 2.56}, "neighbours": {"N1 and N2": "2 C at 1.33 to 1.36 Å (118° apart) and 1 Cu at 2.05 to 2.06 Å", "H1, H2, H3, H4, H5, H6, H7 and H8": "1 C at 1.08 to 1.09 Å", "Cu": "2 N at 2.05 and 2.06 Å (81° apart), 1 Cu at 2.54 Å and 2 I at 2.56 and 2.59 Å [CuN₂I₂, with angles of 81 to 123°]", "C1 and C4": "1 N at 1.35 to 1.36 Å and 2 C at 1.41 to 1.43 Å", "C2 and C7": "3 C at 1.40 to 1.43 Å", "C3 and C12": "1 H at 1.08 to 1.09 Å, 1 N at 1.33 Å and 1 C at 1.40 Å (N–C–C 123°)", "C5, C6, C8, C9, C10 and C11": "1 H at 1.08 to 1.09 Å and 2 C at 1.36 to 1.43 Å (C–C–C 119 to 121°)", "I": "2 Cu at 2.56 and 2.59 Å (59° apart)"}, "shortest_distances_of_other_pairs_Å": {"Cu–C": 2.84}, "lowest_mixture_of_other_formulas": [{"formula": "C", "share_of_atoms": 0.49}, {"formula": "NH4I", "space_group": "P4/nmm", "share_of_atoms": 0.25, "formation_energy_eV_per_atom": -0.499, "structure_is_from": "the Materials Project"}, {"formula": "NH3", "space_group": "P2_13", "share_of_atoms": 0.167, "formation_energy_eV_per_atom": -0.365, "structure_is_from": "the Materials Project"}, {"formula": "CH4", "space_group": "I-43m", "share_of_atoms": 0.052, "formation_energy_eV_per_atom": -0.258, "structure_is_from": "the Materials Project"}, {"formula": "Cu", "share_of_atoms": 0.042}], "energy_above_that_mixture_meV_per_atom": 197}, "measured": ["Measured at an unlisted temperature: a = 7.651 Å, b = 9.087 Å, c = 9.109 Å, α = 96.74°, β = 104.05° and γ = 109.21° (New J.Chem.(Nouv.J.Chim.), 2004; COD 7050263). The relaxed volume is 4.3% smaller. In the measured cell, the relaxed fractional coordinates put every atom but H within 0.13 Å of its measured place, and every H within 0.31 Å. A measured place of H is often rough, above all where it was found with X-rays, which hardly see H and put it too near the atom that it is bonded to.", "Measured: volume 11.80 Å³/atom (293 K, diffraction)."], "notes_on_the_results": {"notes": ["DFT reaches this structure both by itself and after a learned potential has taken the relaxation's first steps. No distortion of lower symmetry was looked for, except any that an order of spins or orbitals brings, so the crystal may be unstable against one.", "Through its 2 N and 2 I, Cu shares an edge with 1 Cu. That count leaves out C.", "The strongest bonds, judged by their lengths, form separate Cu₂C₂₄N₄H₁₆I₂ groups, and the shortest contact between those is H–H at 2.16 Å. Between atoms other than H it is C–C at 3.16 Å.", "No moments survive from a start with parallel spins.", "The band gap is indirect, from Γ to the zone-boundary point k = (0, 0.5, −0.5). The least direct gap lies at a point near k = (0.17, −0.48, 0.48). Here k is in the reciprocal axes of the conventional cell."]}, "run_times": {"relaxation_and_ground_state": ["The learned potential PET-MAD, first guess at the structure, which DFT may not use (48 atoms): 47 s on 4 vCPUs (AMD EPYC).", "r²SCAN+rVV10 single point, 5 runs (48 atoms): from 15 s (36 k-points) to 30 s (18 k-points, spin-polarised) on 16 vCPUs, summing to 1.7 min.", "r²SCAN+rVV10 relaxation, 5 runs (48 atoms): from 18 s (18 k-points, 9 steps) to 1.7 min (36 k-points, 14 steps) on 16 vCPUs, summing to 3.6 min.", "r²SCAN+rVV10 single point with band energies, 2 runs (48 atoms, 48 k-points): 20 s (bands at 154 k-points) and 34 s (bands at 46 k-points) on 16 vCPUs.", "r²SCAN+rVV10+SOC single point with band energies (48 atoms, 36 k-points, bands at 15 k-points): 64 s on 16 vCPUs (Intel Xeon).", "Together these used 2.0 vCPU-hours."]}}